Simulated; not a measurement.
{"formula": "MgSO3", "space_group": "Pnma", "property": "relaxed structure and formation energy", "method": {"name": "r²SCAN", "program": "dft", "known_error": "On oxides and halides in our tests, it missed measured formation enthalpies by 0.07 eV per atom and volumes by 1% on average. Its competing phases and elements may have used any of our builds. Put on one zero, their energies agreed within 0.13 meV per atom in nine of ten, but about one magnetic run in fifty ended in another state."}, "notes": ["The hull is built from a list of measured and predicted phases of these elements, in the same method. Most of those were relaxed by a learned potential and then loosely by DFT, which in a few left the potential's cell as it was.", "A label such as O1 counts that element's sites, in the structure's order.", "The formation energy is relative to hcp Mg, orthorhombic S₈ and O₂ molecules.", "The gap in r²SCAN is typically 20 to 30% too narrow, by our tests."], "caution": "Some of these results are doubtful; see the notes after them.", "values": {"formation_energy_eV_per_atom": -1.97, "energy_above_hull_meV_per_atom": 124, "cohesive_energy_eV_per_atom": 4.61, "band_gap_eV": 5.53, "gap_is_direct": false, "least_direct_gap_eV": 5.87, "density_g_per_cm3": 2.72, "volume_Å3_per_atom": 12.73, "magnetic_order": "none", "dimensions_of_bonding": 3, "is_polar": false, "nearest_neighbours_Å": {"S–O": 1.49, "Mg–O": 2.01}, "neighbours": {"Mg": "5 O (1 at 2.01, 2 at 2.04 and 2 at 2.13 Å) and 2 S at 2.79 and 2.87 Å [2 more S at 3.09 Å]", "S": "3 O (1 at 1.49 and 2 at 1.55 Å) and 2 Mg at 2.79 and 2.87 Å", "O1": "1 S at 1.49 Å and 1 Mg at 2.01 Å", "O2": "1 S at 1.55 Å and 2 Mg at 2.04 and 2.13 Å"}, "shortest_distances_of_other_pairs_Å": {"Mg–Mg": 3.75}, "lowest_mixture_of_other_formulas": [{"formula": "MgSO4", "space_group": "Cmcm", "share_of_atoms": 0.8, "formation_energy_eV_per_atom": -2.123, "structure_is_from": "the Materials Project"}, {"formula": "MgO", "space_group": "Fm-3m", "share_of_atoms": 0.133, "formation_energy_eV_per_atom": -2.973, "structure_is_from": "the Materials Project"}, {"formula": "S", "share_of_atoms": 0.067}], "energy_above_that_mixture_meV_per_atom": 124}, "measured": ["Measured on MgSO3 (phase not stated): formation enthalpy -241 kcal/mol (298 K).", "Measured on MgSO3 (phase not stated): formation enthalpy -241 kcal/mol, or -2.09 eV/atom (298 K)."], "structure": {"cell": {"a": 9.533, "b": 5.811, "c": 4.596}, "sites": [["Mg", "4c", 0.2181, 0.25, -0.1111], ["S", "4c", 0.391, 0.25, 0.3782], ["O", "4c", 0.0467, 0.25, 0.1439], ["O", "8d", 0.1632, 0.549, 0.6871]], "relaxed_in": "r²SCAN", "before_relaxation": {"source": "a calculated one from the Alexandria database", "space_group": "Pnma", "cell": {"a": 10.179, "b": 5.665, "c": 5.074}, "sites": [["Mg", "4c", 0.2073, 0.25, 0.0011], ["S", "4c", 0.3915, 0.25, 0.4154], ["O", "4c", 0.0317, 0.25, 0.1806], ["O", "8d", 0.1786, 0.5411, 0.7661]]}}, "notes_on_the_results": {"notes": ["DFT reaches this structure both by itself and after a learned potential has taken the relaxation's first steps. No distortion of lower symmetry was looked for, except any that an order of spins or orbitals brings, so the crystal may be unstable against one.", "The crystal's relaxation moved far from the starting structure.", "Through its 5 O, Mg shares an edge with 1 S, and corners with 4 Mg (Mg–O–Mg 129°) and 3 S. Through its 3 O, S shares an edge with 1 Mg, and corners with 3 Mg.", "Another structure of this formula, one from the Materials Project in space group R-3, lies 48 meV per atom below the crystal. That structure has a formation energy of −2.018 eV per atom and 11.8 Å³ per atom, and is listed with 30 atoms in its primitive cell. On its own mesh of k-points, that structure's gap is 5.3 eV in r²SCAN.", "No moments survive from a start with parallel spins.", "The band gap is indirect, from a point near k = (0.06, 0.03, 0.45) to Γ. The least direct gap lies at Γ. Here k is in the reciprocal axes of the conventional cell."]}, "run_times": {"relaxation_and_ground_state": ["The learned potential PET-MAD, first guess at the structure, which DFT may not use (20 atoms): 12 s on 4 vCPUs (AMD EPYC).", "r²SCAN single point, 3 runs (20 atoms): from 13 s to 15 s (both of those: 36 k-points, spin-polarised) on 4 vCPUs (Intel Xeon), summing to 41 s.", "r²SCAN relaxation, 3 runs (20 atoms): from 8 s (24 k-points, 2 steps) to 20 s (24 k-points, 10 steps) on 4 vCPUs (Intel Xeon), summing to 45 s.", "r²SCAN single point with band energies (20 atoms, 36 k-points, bands at 78 k-points): 6 s on 16 vCPUs (Intel Xeon).", "r²SCAN single point with band energies (20 atoms, 36 k-points, bands at 11 k-points): 9 s on 4 vCPUs (Intel Xeon).", "Together these used 8.7 vCPU-minutes."]}}